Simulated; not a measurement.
{"formula": "Sr3Hf2O7", "space_group": "I4/mmm", "property": "electric field gradients and quadrupole couplings", "method": {"name": "r²SCAN", "program": "dft", "known_error": "In our tests on 74 crystals, 83 quadrupole couplings of various elements lay typically 10% from the measured ones, and within 25% four times in five, though small ones can be far off."}, "notes": ["The gradients are for atoms at rest. Vzz is the tensor's principal value of largest size. A coupling is the size of eQVzz/h, for the isotope's tabulated quadrupole moment Q (Stone, IAEA, INDC(NDS)-0833, 2021). A site's number counts its element's sites in the structure's order.", "Spin–orbit coupling is left out, which can move the gradients at and beside Hf. In our tests it moved some heavy elements' by next to nothing, and Bi's in Bi₂Se₃ by over half.", "The remaining notes are on the crystal's structure and ground state.", "The gap in r²SCAN is typically 20 to 30% too narrow, by our tests."], "caution": "The crystal's structure or ground state is in some doubt; see the notes after the results.", "values": {"sites": {"Sr1": {"Vzz_1e21_V_per_m2": 1.09, "asymmetry": 0.0, "isotope": "87Sr", "quadrupole_coupling_size_MHz": 8.03, "highest_NQR_line_MHz": 1.34}, "Sr2": {"Vzz_1e21_V_per_m2": -7.84, "asymmetry": 0.0, "isotope": "87Sr", "quadrupole_coupling_size_MHz": 57.8, "highest_NQR_line_MHz": 9.63}, "Hf": {"Vzz_1e21_V_per_m2": -0.089, "asymmetry": 0.0, "isotope": "177Hf", "quadrupole_coupling_size_MHz": 7.26, "highest_NQR_line_MHz": 1.56}, "O1": {"Vzz_1e21_V_per_m2": -1.25, "asymmetry": 0.0, "Vzz_axis": "along c (towards a neighbouring Hf)", "isotope": "17O", "quadrupole_coupling_size_MHz": 0.772, "highest_NQR_line_MHz": 0.232}, "O2": {"Vzz_1e21_V_per_m2": -3.01, "asymmetry": 0.0, "Vzz_axis": "along c (towards a neighbouring Hf)", "isotope": "17O", "quadrupole_coupling_size_MHz": 1.87, "highest_NQR_line_MHz": 0.56}, "O3": {"Vzz_1e21_V_per_m2": -1.38, "asymmetry": 0.61, "Vzz_axis": "at right angles to c (towards a neighbouring Hf)", "isotope": "17O", "quadrupole_coupling_size_MHz": 0.855, "highest_NQR_line_MHz": 0.241}}}, "structure": {"cell": {"a": 4.108, "c": 20.902}, "sites": [["Sr", "2a", 0, 0, 0], ["Sr", "4e", 0, 0, 0.1865], ["Hf", "4e", 0, 0, 0.4004], ["O", "2b", 0, 0, 0.5], ["O", "4e", 0, 0, 0.3014], ["O", "8g", 0, 0.5, 0.0979]], "relaxed_in": "r²SCAN", "starting_structure": "a calculated one from the Alexandria database"}, "ground_state": {"method": "r²SCAN", "program": "dft", "energy_above_hull_meV_per_atom": 27, "magnetic_order": "none"}, "notes_on_the_results": {"notes": ["By Löwdin's projections, O1's p orbital along the axis of Vzz holds 1.67 electrons, and the two across it 1.68 each on average; O2's p orbital along the axis of Vzz holds 1.69 electrons, and the two across it 1.66 each on average; O3's p orbital along the axis of Vzz holds 1.67 electrons, and the two across it 1.67 each on average. These counts move charge from anions to cations, so they compare only between sites with like neighbours, and to about 0.03 electron. In our tests an imbalance of under 0.2 electron followed the gradient poorly.", "The remaining notes are on the crystal's structure and ground state.", "Another structure of this formula, one from the Materials Project in space group Ccce, lies 15 meV per atom below the crystal."]}, "run_times": {"this_property": ["r²SCAN single point with electric field gradients (12 atoms, 243 k-points): 10 s on 4 vCPUs (AMD EPYC).", "r²SCAN single point (12 atoms, 243 k-points): 11 s on 4 vCPUs (AMD EPYC).", "Together these used 84 vCPU-seconds."]}}